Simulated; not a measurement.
{"formula": "MgNiFe4O8", "space_group": "C2/m", "property": "lattice thermal conductivity", "of": {"temperature_K": 600}, "method": {"name": "the phonons' Boltzmann equation with three-phonon, four-phonon and isotope scattering but none by spins, and wave-like tunnelling between branches, on forces from r²SCAN+U", "program": "The DFT code, phono3py 4.13 and FourPhonon 1.3, with our own scripts for the force constants", "known_error": "In our test of r²SCAN near 300 K on 44 crystals that are bonded in three dimensions, it lay typically 13% above single crystals' measured values and 50% above polycrystals', and one in ten was off by a factor of 2. None of those was a metal or a magnet, or held hydrogen."}, "notes": ["The conductivity is a mean over directions, for the perfect lattice as it is at 0 K, whether or not that survives to this temperature.", "The force constants were fitted to the forces in 100 randomly displaced supercells, with Born charges found by perturbation theory with PBEsol+U, on the crystal as relaxed in that, with a U of 3.5 eV on Fe and 6.2 eV on Ni.", "The forces are those of the ferrimagnetic state that was calculated, at 0 K. Heat that the spins carry is left out, and so is their scattering of phonons. That scattering would lower the lattice's part, above all where the spins are disordered. In our test at 300 K, MnF₂, MnO and MnTe, and NiO and Fe₂O₃ with a U, came out at 0.7 to 1.4 times their measured conductivities, but Cr₂O₃ at 3.4 times.", "The strongest bonds set the cubic forces' share, which says little of a loosely held atom.", "The carriers' medians are weighted by the heat that each mode carries, and that of the free path needn't be the product of the other two. These medians follow whichever modes still carry the heat, so more scattering can raise them.", "Branches are counted from the lowest at each wavevector.", "The phonons' mesh has 490 wavevectors, and a listed mode's share of the heat is that of all its equivalent wavevectors together. The modes nearest Γ also stand for the longer waves that the mesh misses, so their shares, and those of the lowest frequencies, depend on the mesh.", "Tunnelling between branches is in the conductivity, and is left out of the shares of the heat and of the medians.", "The crystal is taken as perfectly ordered, and any mixing of its elements on one kind of site, as in a solid solution, would usually lower the conductivity, and greatly if their masses differ widely.", "An element's sites are numbered in the order in which the structure lists them.", "The heat capacity and the diffusivity too are the vibrations' alone.", "Wavevectors q are in the reciprocal axes of the conventional cell.", "The remaining notes are on the crystal's structure and ground state.", "In our tests on oxides, the gap in r²SCAN with a U missed measured ones by 0.5 eV on average, and was about as often too wide as too narrow.", "r²SCAN+U can choose the wrong magnetic order, or give one to a crystal that really has none."], "values": {"conductivity_W_per_m_K": 11, "conductivity_by_axis_W_per_m_K": {"a": 11, "b": 11, "c": 10}, "principal_conductivities_W_per_m_K": [10, 11, 11], "isotopically_pure_conductivity_W_per_m_K": 11, "conductivity_in_100_nm_grains_W_per_m_K": 6.7, "conductivity_by_axis_within_one_100_nm_grain_W_per_m_K": {"a": 6.4, "b": 7.1, "c": 6.4}, "frequency_below_which_heat_is_carried_in_100_nm_grains_cm-1": {"50%": 103, "90%": 262}, "percent_of_heat_by_the_lowest_three_branches_in_100_nm_grains": 75, "lattice_thermal_diffusivity_mm2_per_s": 3.0, "isochoric_heat_capacity_MJ_per_m3_K": 3.67, "heat_carriers": {"median_free_path_nm": 55, "median_speed_km_per_s": 4.0, "median_lifetime_ps": 12, "percent_of_heat_capacity_that_carries_half_the_heat": 0.49}, "frequency_below_which_heat_is_carried_cm-1": {"50%": 77, "90%": 205}, "percent_of_heat_by_frequency_cm-1": {"0 to 50": 26, "50 to 100": 40, "100 to 150": 20, "150 to 200": 4, "200 to 250": 4, "250 to 300": 2, "over 300": 4}, "percent_of_heat_by_branch": {"1": 24, "2": 40, "3": 22, "4": 2, "5": 1, "6": 1, "7 to 42": 11}, "modes_that_carry_the_most_heat": [{"branch": 1, "at": "q = (1/5, 0, 0)", "equivalent_wavevectors": 2, "frequency_cm-1": 34, "speed_km_per_s": 4.2, "lifetime_ps": 120, "percent_of_heat": 4.1}, {"branch": 2, "at": "q = (0, 1/7, 0)", "equivalent_wavevectors": 2, "frequency_cm-1": 35, "speed_km_per_s": 4.4, "lifetime_ps": 94, "percent_of_heat": 3.8}, {"branch": 2, "at": "q = (1/5, 0, 0)", "equivalent_wavevectors": 2, "frequency_cm-1": 35, "speed_km_per_s": 4.3, "lifetime_ps": 95, "percent_of_heat": 3.4}, {"branch": 2, "at": "q = (1/5, 1/7, −1/7)", "equivalent_wavevectors": 4, "frequency_cm-1": 50, "speed_km_per_s": 4.2, "lifetime_ps": 49, "percent_of_heat": 3.0}, {"branch": 3, "at": "q = (1/5, 0, −1/7)", "equivalent_wavevectors": 2, "frequency_cm-1": 65, "speed_km_per_s": 7.6, "lifetime_ps": 24, "percent_of_heat": 2.9}, {"branch": 3, "at": "q = (0, 1/7, 0)", "equivalent_wavevectors": 2, "frequency_cm-1": 64, "speed_km_per_s": 7.8, "lifetime_ps": 23, "percent_of_heat": 2.8}, {"branch": 2, "at": "q = (1/5, 0, −1/7)", "equivalent_wavevectors": 2, "frequency_cm-1": 34, "speed_km_per_s": 4.2, "lifetime_ps": 74, "percent_of_heat": 2.7}, {"branch": 2, "at": "q = (0, 1/7, 1/7)", "equivalent_wavevectors": 4, "frequency_cm-1": 55, "speed_km_per_s": 4.2, "lifetime_ps": 41, "percent_of_heat": 2.5}], "heat_capacity_weighted_anharmonic_linewidth_percent_of_frequency": 2.8, "cubic_forces_at_classical_thermal_displacements_percent_of_harmonic": 23, "four_phonon_percent_of_heat_carrying_phonons_scattering": 7, "tunnelling_percent_of_conductivity": 6}, "structure": {"cell": {"a": 10.187, "b": 5.934, "c": 5.905, "beta": 124.88}, "sites": [["Mg", "2a", 0, 0, 0], ["Ni", "2c", 0, 0, 0.5], ["Fe", "4f", 0.25, 0.25, 0.5], ["Fe", "4i", 0.3799, 0, 0.1308], ["O", "4i", 0.2472, 0, 0.2627], ["O", "4i", 0.2486, 0, 0.7366], ["O", "8j", 0.0107, 0.2413, 0.2612]], "relaxed_in": "r²SCAN+U (U = 2.4 eV on Ni and 2.5 eV on Fe)", "starting_structure": "a calculated one from the Materials Project"}, "ground_state": {"method": "r²SCAN+U", "program": "dft", "energy_above_hull_meV_per_atom": 1, "magnetic_order": "ferrimagnetic"}, "notes_on_the_results": {"notes": ["The direction of the lowest principal value lies 7° from c.", "The conductivity would be 7% higher without four-phonon scattering, and unchanged in the relaxation-time approximation.", "Our own correction for the longest sound waves, which phono3py's mesh samples poorly, gives 17% of the conductivity.", "The grains' walls are taken to scatter every phonon. The conductivity in grains includes 0.71 W/(m K) of tunnelling, which was calculated again with the walls' scattering added to the modes' widths. The values by axis within one grain include tunnelling.", "Tunnelling isn't calculated again for the mean values without four-phonon scattering and with one isotope of each element, but is held at 0.71 W/(m K).", "By the fitted force constants, the lowest optical mode at Γ is 148 cm⁻¹, with 71% of its kinetic energy on Fe (70% on Fe1) and 20% on Ni; and the lowest mode of the waves that double the cell, at q = (0, 0, 1/2), is 102 cm⁻¹, moving the atoms mostly along a, with 56% of its kinetic energy on Fe (39% on Fe1 and 18% on Fe2), 25% on O (13% on O3) and 19% on Ni. A mode can be low because its atoms are heavy, so these shares needn't show which atom is held most loosely.", "A separate calculation of its harmonic spectrum, by frozen waves, found no imaginary mode at its own wavevectors."]}, "run_times": {"this_property": ["Drawing of randomly displaced supercells: 2 s on 4 vCPUs (Intel Xeon).", "r²SCAN+U single point, 104 runs (spin-polarised): from 12 s (42 atoms, 12 k-points) to 55 s (70 atoms, 16 k-points) on 16 vCPUs (AMD EPYC), summing to 45 min.", "PBEsol+U single point (14 atoms, 4×4×4 k-mesh, spin-polarised): 12 s on 4 vCPUs (AMD EPYC).", "PBEsol+U single point (14 atoms, 294 k-points, spin-polarised): 11 s on 16 vCPUs (AMD EPYC).", "PBEsol+U relaxation (14 atoms, 4×4×4 k-mesh, spin-polarised, 5 steps): 9 s on 16 vCPUs (AMD EPYC).", "PBEsol+U single point with band energies, 2 runs (14 atoms, 294 k-points, spin-polarised): 12 s (bands at 5 k-points) and 19 s (bands at 135 k-points) on 16 vCPUs (AMD EPYC).", "PBEsol+U DFPT permittivity and Born charges with their ground state (14 atoms, 5×5×5 k-mesh, further k-points of its own for the field's response, spin-polarised): 46 s on 16 vCPUs (AMD EPYC).", "phono3py and FourPhonon, phonon Boltzmann transport with three-phonon scattering and randomly sampled four-phonon processes, after a fit of force constants to given forces (14 atoms, 490 three-phonon q-points): 7.7 min on 16 vCPUs (AMD EPYC).", "Together these used 15 vCPU-hours."]}}